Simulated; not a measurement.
{"formula": "BaSn2Te3", "space_group": "Pmc2_1", "property": "orbital make-up of the electronic states", "method": {"name": "r²SCAN+rVV10, with Löwdin's projections of the states", "program": "our DFT code", "known_error": "In our tests on 61 crystals, our DFT code and VASP agreed within 0.05 eV on a centre and 1 point on a share nine times in ten, but another choice of orbitals often changes a share by 10 to 60% of itself, and typically moves a centre by 0.1 eV, or by 0.3 for an early metal's d and 0.7 for a metal's p."}, "notes": ["Our DFT code projects the states on free atoms' orbitals, made orthogonal by Löwdin's method, and our own script averages over energy, so counts and shares are approximate.", "A shell's centre is the mean energy of the middle 80% of its filled states, over all its element's atoms, and its marks are the means around their 10% and 90% points. Its count includes its share of the bonds, so a formally empty shell has one too.", "Energies are from the valence-band top, and states are counted down to −17 eV. A shell may have gaps between its marks, so its centre is a mean and needn't be a level. Weight in a distant band can pull a mark far out, and the centre too.", "The shares of the highest filled and the lowest empty state are means over any states that are degenerate with them. Those within 0.3 eV can differ, since a flatter band nearby can outweigh that state.", "The rest of the states lies in shells that aren't named, such as most elements' outer s, or in no orbital, as between the atoms. Most metals' empty p shells aren't projected on, so their neighbours' counts and shares take in part of that weight.", "The empty d shell of Ba is projected on for the shares, and not for the counts.", "The d shell of Ba is wide enough to take in part of the neighbours' states, so its weight in the filled states can be too high.", "These states are calculated without spin–orbit coupling, which would split Ba 5p, Sn 5p and Te 5p.", "The remaining notes are on the crystal's structure and ground state.", "Without spin–orbit coupling, a narrow gap in r²SCAN+rVV10 of a compound of Sb, Te, Hg or Tl can be too wide as well as too narrow."], "structure": {"cell": {"a": 4.42, "b": 11.832, "c": 8.102}, "sites": [["Ba", "2a", 0, 0.1312, 0], ["Sn", "2a", 0, 0.1827, 0.4575], ["Sn", "2b", 0.5, 0.4934, 0.4932], ["Te", "2a", 0, 0.3756, 0.6815], ["Te", "2b", 0.5, 0.0679, 0.6792], ["Te", "2b", 0.5, 0.2997, 0.2246]], "relaxed_in": "r²SCAN+rVV10", "starting_structure": "a calculated one from the Alexandria database"}, "values": {"filled_shells": {"Ba 5p": {"electrons_per_atom": 6.0, "centre_eV": -13.53, "lower_mark_eV": -13.7, "upper_mark_eV": -12.9}, "Sn 5s": {"electrons_per_atom": 1.9, "centre_eV": -6.11, "lower_mark_eV": -9.2, "upper_mark_eV": -0.9}, "Sn 5p": {"electrons_per_atom": 2.0, "centre_eV": null, "lower_mark_eV": null, "upper_mark_eV": -1.3}, "Te 5s": {"electrons_per_atom": 1.8, "centre_eV": -10.92, "lower_mark_eV": -12.0, "upper_mark_eV": -8.2}, "Te 5p": {"electrons_per_atom": 4.6, "centre_eV": -2.29, "lower_mark_eV": -5.0, "upper_mark_eV": -0.8}}, "shares_within_0.3_eV_of_the_valence_band_top_percent": {"Te 5p": 61, "Sn 5s": 18, "Sn 5p": 11, "Ba 5d": 5, "Te 5s": 2, "the rest": 3}, "shares_within_0.3_eV_of_the_conduction_band_bottom_percent": {"Sn 5p": 54, "Te 5p": 13, "Te 5s": 13, "Ba 5d": 10, "Sn 5s": 5, "the rest": 5}, "shares_of_the_highest_filled_state_percent": {"Te 5p": 63, "Sn 5s": 17, "Sn 5p": 12, "Ba 5d": 4, "Te 5s": 2, "the rest": 3}, "shares_of_the_lowest_empty_state_percent": {"Sn 5p": 53, "Te 5s": 14, "Te 5p": 12, "Sn 5s": 9, "Ba 5d": 8, "the rest": 4}}, "ground_state": {"method": "r²SCAN+rVV10", "program": "our DFT code", "energy_above_hull_meV_per_atom": 55, "magnetic_order": "none"}, "notes_on_the_results": {"notes": ["Part of Sn 5p lies far down, among the s bands, which pull its lower mark down to −10.2 eV, and can pull its centre too, which comes out at −3.52 eV, so neither is given as a value.", "The highest energy at which Ba 5p holds most of the states is −13.26 eV, and the next band begins 0.90 eV above that."]}, "run_times": {"this_property": ["Our DFT code, r²SCAN+rVV10 single point with density of states, 2 runs (12 atoms, 84 k-points, 455-point k-mesh for the density of states): 1.9 to 2.9 min each on 16 vCPUs (Intel Xeon).", "Of these, the runs added for the analysis of the shells (methods run: r²SCAN+rVV10) used 31 vCPU-minutes.", "Of these, the runs added for the analysis of the band edges (methods run: r²SCAN+rVV10) used 46 vCPU-minutes.", "A calculation may also rest on runs that weren't added for it."]}}